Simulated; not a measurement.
{"formula": "MnTi(BO3)2", "space_group": "R-3", "property": "effective masses", "method": {"name": "r²SCAN+U without spin–orbit coupling or phonons, as the bare bands' conductivity masses, averaged over each edge's carriers at 300 K", "program": "The DFT code and BoltzTraP2 26.3.1"}, "notes": ["A carrier's mass is the harmonic mean over directions.", "The distance to the next band is the least at one k-point, among the states within 0.1 eV of the edge.", "The masses are averaged over magnetic domains.", "The moments are held in their order, which a real crystal may have lost at 300 K. Another order, even of nearly the same energy, can halve or double a heavy mass.", "These masses can depend strongly on the U, and with the same U two codes differed by a quarter in one of our tests. Real carriers in such a crystal may hop as small polarons, which are left out.", "The remaining notes are on the crystal's structure and ground state.", "In our tests on oxides of divalent Mn or Ni, the gap in r²SCAN with a U was mostly too narrow, by up to 1.8 eV.", "r²SCAN+U can choose the wrong magnetic order, or give one to a crystal that really has none."], "caution": "Some of these results are doubtful; see the notes after them.", "structure": {"cell": {"a": 4.715, "c": 14.923}, "sites": [["Mn", "3a", 0, 0, 0], ["Ti", "3b", 0, 0, 0.5], ["B", "6c", 0, 0, 0.2437], ["O", "18f", 0.027, 0.3044, 0.2444]], "relaxed_in": "r²SCAN+U (U = 1.7 eV on Mn and 1.4 eV on Ti)", "starting_structure": "a calculated one from the Open Quantum Materials Database"}, "values": {"electron_mass_mₑ": 14, "electron_masses_by_direction_mₑ": {"in the ab plane": 13, "along c": 18}, "electron_density_of_states_mass_mₑ": 22, "effective_density_of_conduction_states_at_300_K_per_cm3": 2.6e+21, "distance_to_the_next_conduction_band_of_its_spin_eV": 0.0, "hole_mass_mₑ": 3.0, "hole_masses_by_direction_mₑ": {"in the ab plane": 2.7, "along c": 3.9}, "hole_density_of_states_mass_mₑ": 4.1, "effective_density_of_valence_states_at_300_K_per_cm3": 2.1e+20, "distance_to_the_next_valence_band_of_its_spin_eV": 0.07}, "ground_state": {"method": "r²SCAN+U", "program": "dft", "energy_above_hull_meV_per_atom": 4, "magnetic_order": "antiferromagnetic", "kind_of_order_is_decided_in_this_method": false}, "notes_on_the_results": {"notes": ["The magnetic cell is twice as large as the crystal's primitive cell. That folds the bands, so the next band can be the same one, brought from another wavevector.", "The remaining notes are on the crystal's structure and ground state.", "The magnetic order is undecided, since the lowest states are too close to rank with confidence.", "The gap depends on the order: in r²SCAN+U and on the same k-points, another state, with a net moment of 5.0 μB per formula unit, has a gap that is 0.14 eV narrower."], "on_the_method": {"known_error": "We have no test on magnets or on bands as narrow as its electrons', whose masses depend strongly on the functional and the U, and whose real carriers often hop as small polarons."}}, "run_times": {"this_property": ["r²SCAN+U single point with band energies, 5 runs (20 atoms, 256 k-points, spin-polarised): from 18 s (bands at 14 k-points) to 46 s (bands at 320 k-points) on 16 vCPUs (AMD EPYC), summing to 3.0 min.", "BoltzTraP2, band interpolation and Boltzmann transport (20 atoms, 16 bands, 434 irreducible k-points): 21 s on 4 vCPUs (Intel Xeon).", "Together these used 50 vCPU-minutes."]}}